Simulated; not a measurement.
{"formula": "La4Co3Ni", "space_group": "Pmm2", "property": "Bader charges", "method": {"name": "r²SCAN, with Bader's analysis of the density", "program": "our DFT code", "known_error": "In our tests on over 100 crystals, our DFT code's and VASP's mean charges of an element differed by 0.01 e in the median, and by about 0.3 e at most, in perchlorates, where our DFT code's match a calculation with all the electrons."}, "notes": ["Sites are numbered by element in the order of the structure's list, and are given only where an element's atoms differ by 0.05 e or more.", "A Bader charge is not an oxidation state: in a salt it's usually smaller, and in an alloy it also counts how the atoms share the space.", "Our own script averages the atoms' charges, and gives any maximum of the density on a bond between two like atoms of a non-metal or metalloid to those atoms.", "Electrons between the atoms, as in an electride, count as an atom's unless the density has a maximum there.", "The remaining notes are on the crystal's structure and ground state.", "r²SCAN puts the magnetic metals Cr, Fe and Co too low in energy beside many of their compounds, so one that has been made can seem unstable, most of all where that element is among its competing phases.", "r²SCAN can give a metal moments that are too large, or that the real one lacks, and can choose the wrong order."], "caution": "The crystal's structure or ground state is in some doubt; see the notes after the results.", "values": {"mean_charges_e": {"La": 1.09, "Co": -1.06, "Ni": -1.18}, "charges_of_unlike_sites_e": {"La1": 1.1, "La2": 1.04, "La3": 1.1, "La4": 1.11, "Co1": -1.07, "Co2": -1.07, "Co3": -1.02}, "mean_basin_volumes_Å3": {"La": 26.9, "Co": 22.0, "Ni": 22.2}}, "structure": {"cell": {"a": 4.017, "b": 3.921, "c": 12.424}, "sites": [["La", "1a", 0, 0, 0], ["La", "1b", 0, 0.5, 0.2656], ["La", "1c", 0.5, 0, 0.4949], ["La", "1d", 0.5, 0.5, 0.7668], ["Co", "1a", 0, 0, 0.6752], ["Co", "1b", 0, 0.5, 0.5871], ["Co", "1c", 0.5, 0, 0.1832], ["Ni", "1d", 0.5, 0.5, 0.072]], "relaxed_in": "r²SCAN", "starting_structure": "a calculated one from the Alexandria database"}, "ground_state": {"method": "r²SCAN", "program": "our DFT code", "energy_above_hull_meV_per_atom": 100, "magnetic_order": "antiferromagnetic"}, "notes_on_the_results": {"notes": ["The remaining notes are on the crystal's structure and ground state.", "In its magnetic order, a distortion strains the crystal by up to 0.2% and shifts atoms by up to 0.01 Å, which is averaged out in the structure that is given."]}, "run_times": {"this_property": ["Our DFT code, r²SCAN single point with Bader charges (16 atoms, 216 k-points, spin-polarised): 2.0 min on 16 vCPUs (AMD EPYC)."]}}